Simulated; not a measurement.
{"formula": "CaMoO4", "space_group": "I4_1/a", "property": "point defect", "of": {"defect": "La on Ca's site"}, "method": {"name": "HSE06 supercell at one k-point, with the atoms relaxed from where r²SCAN left them after a search in PBEsol, and corrected for its size, with r²SCAN's changes of energy in a larger supercell of 144 atoms", "program": "VASP 6.6.1, with our DFT code for the band gap and the permittivities, and pydefect 0.10.1 for the correction", "known_error": "Twenty donors' levels were 0.13 eV from measured ones on average, but the eight deeper than 0.1 eV were 0.3 off and the worst 1.2; those tests had no larger supercell and no relaxation in the hybrid."}, "notes": ["Charges from +1 to −1 were calculated, in a supercell of 60 atoms whose images lie 10.0 Å apart. There, at one mean-value k-point, away from Γ, VASP relaxed ten defect structures with PBEsol, and then, with r²SCAN, the best at each charge that the defect held. A relaxation stops, often at its first step in the second functional, once it is predicted to gain under 4 meV more in the first or 8 meV in the second, and that gain is counted. One that runs out of steps may have up to 50 meV left. The size correction (after Kumagai and Oba) uses a static permittivity of 9.5 to 11.6 by axis.", "Only the nearest neighbours are listed, so longer bonds may be left out.", "In such a compound of Mo, HSE06's gap may be too wide as well as too narrow, and the levels' depths err with it.", "The remaining notes are on the crystal's structure and ground state.", "In a wide-gap oxide of Ti, V, Nb, Ta, Mo or W, the gap in r²SCAN is typically 0 to 15% below the measured edge of absorption, by our tests."], "caution": "Some of these results are doubtful; see the notes after them.", "structure": {"origin_choice": 2, "cell": {"a": 5.226, "c": 11.382}, "sites": [["Ca", "4a", 0, 0.25, 0.125], ["Mo", "4b", 0, 0.25, 0.625], ["O", "16f", 0.1505, 0.0075, 0.7098]], "relaxed_in": "r²SCAN", "starting_structure": "a measured one from the Crystallography Open Database"}, "values": {"host_band_gap_eV": 5.06, "stable_charges": [1, 0], "further_charges_may_be_stable": true, "transition_levels": [{"charges": "+1/0", "above_valence_band_eV": 4.39, "below_conduction_band_eV": 0.67}], "capture_of_a_carrier": {"charge_before": 0, "captures": "hole", "zero_phonon_line_eV": 4.39, "relaxation_energy_eV": 1.03, "mean_phonon_energy_meV": 87, "huang_rhys_factor": 11.8, "classical_barrier_to_nonradiative_capture_eV": 2.74, "emission_peak_if_radiative_eV": 3.36, "emission_width_at_300_K_eV": 0.73}}, "ground_state": {"method": "r²SCAN", "program": "our DFT code", "energy_above_hull_meV_per_atom": 0, "magnetic_order": "none"}, "notes_on_the_results": {"notes": ["VASP then relaxed the perfect cell and three of the defect's structures in HSE06, on the same lattice. The perfect cell's atoms moved by up to 0.02 Å, which gained 0.24 eV, and the defect's structures were given the same moves beforehand. The valence-band top is the perfect cell's highest level, moved by r²SCAN's step from its k-point to the true top. The gap of 5.06 eV is HSE06's by our DFT code on r²SCAN's structure, plus the 0.18 eV by which relaxing widened it at the cell's k-point.", "With r²SCAN, VASP also relaxed the states that are stable or nearly so in a larger supercell, of 144 atoms whose images lie 12.5 Å apart, and corrected them likewise. That changed their energies by +0.02 eV at +1 and 0.00 eV at 0. HSE06 wasn't run in that cell, and its energies at those charges are given the same changes.", "As the Fermi level rises through the gap, the defect's charge goes from +1 to 0. (+1/0) lies 4.39 eV above the valence-band top and 0.67 eV below the conduction-band bottom. No negative state was found to be stable in the gap (but no starting structure put a second electron into the first one's distortion).", "Counting from the valence-band top, the study from r²SCAN's energies, in HSE06's gap of 4.88 eV on r²SCAN's structure, has (+1/0) at 3.78 eV. That study's energy at a charge of 0 isn't plain r²SCAN's, whose self-interaction tends to spread a carrier. The trapped electron's energy is taken from its orbital, as calculated in the same structure without that carrier.", "At a charge of +1, it has 8 O at 2.48 Å, where Ca had 8 O at 2.45 to 2.48 Å. At a charge of 0, with one unpaired electron and 82% of the atoms' spin on one Mo, it has 8 O at 2.38 to 2.53 Å, where Ca had 8 O at 2.45 to 2.48 Å.", "The defect's own relaxation in HSE06 gained 0.00 eV at +1 and 0.01 eV at 0. With self-interaction taken out, the study in r²SCAN traps an electron 1.10 eV from the conduction-band bottom, at a charge of 0. Methods can differ by half an eV or more on such a carrier, even on one structure.", "At a charge of 0 the defect can capture a hole from the valence-band top, which frees 4.39 eV. The atoms then move, by 1.7 amu^½ Å in mass-weighted distance, and give 1.03 eV to phonons, so the emission peaks at 3.36 eV. Of that relaxation, 0.28 eV is the correction for the cell's size, mostly for the ions' polarisation beyond it. The motion and its forces are only those within the cell. By the forces that set off that motion, the phonons' mean energy is 87 meV, and so the Huang–Rhys factor is 12. That makes the band 0.71 eV wide at half its height in the cold, and 0.73 eV at 300 K. The two states' parabolas cross 2.7 eV up, which is the classical barrier to capture without light. Any error in HSE06's gap passes into these energies. Stiff modes rule the phonons' mean energy, so the Huang–Rhys factor is a lower bound. In our one test, HSE06 put the emission of C in GaN 0.6 eV too low.", "Where La has a partly filled d or f shell, its levels are less sure, since its starting structures and spins come from semilocal functionals, and a hybrid too can misplace such a shell. At a charge of −1 the extra electrons spread widely from each of the search's usual starting structures that settled in PBEsol, whose conduction band lies too low. So four distorted starting structures were relaxed again at a k-point where that band lies 0.17 eV higher. None gave a settled structure with those electrons localised in the gap. A DX centre isn't ruled out.", "The remaining notes are on the crystal's structure and ground state.", "Learned potentials relaxed some other structures of this formula and put them higher, and DFT didn't calculate them, so one may still be lower."]}, "run_times": {"this_property": ["Our DFT code, r²SCAN single point (12 atoms, 75 k-points): 8 s on 4 vCPUs (AMD EPYC).", "Our DFT code, HSE06 single point with band energies (12 atoms, 32 k-points, bands at 2 k-points): 21 s on 16 vCPUs (AMD EPYC).", "Our DFT code, r²SCAN single point with band energies (12 atoms, 128 k-points, bands at 4 k-points): 6 s on 4 vCPUs (AMD EPYC).", "Our DFT code, r²SCAN DFPT Γ-point phonons, permittivity and Born charges with their ground state (12 atoms, 75 k-points, further k-points of its own for the field's response): 16 s on 16 vCPUs (AMD EPYC).", "pydefect, finite-size charge corrections, 19 runs: 2 to 3 s each on 4 vCPUs, summing to 45 s.", "Its runs, timed or not, include those on the perfect crystal, and the semilocal search for the defect's structures."]}}